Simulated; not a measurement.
{"formula": "Ca2Pt4ZnGe3", "space_group": "P-4m2", "property": "plasma frequency and Fermi velocity", "method": {"name": "r²SCAN", "program": "The DFT code and BoltzTraP2 26.3.1", "known_error": "In our tests on 28 metals, its plasma frequencies missed the measured ones by 13% in the median and were mostly too high, most of all in the magnets Fe and FeSn, at 1.7 and 2.6 times the measured."}, "notes": ["BoltzTraP2 interpolated the bands from 720 irreducible k-points. The sums over the Fermi surface are at 300 K, without spin–orbit coupling. The plasma frequency is Drude's, unscreened. All electrons are taken to have one mean free path λ, which isn't calculated. Correlations that make electrons heavier are left out."], "values": {"plasma_frequency_eV": 4.52, "rms_fermi_velocity_1e5_m_per_s": 5.46, "resistivity_times_mean_free_path_1e-16_ohm_m2": 13.7, "lowest_plasma_frequency_eV": 3.23, "highest_plasma_frequency_eV": 5.04, "resistivity_times_mean_free_path_along_best_axis_1e-16_ohm_m2": 10.7, "resistivity_times_mean_free_path_along_worst_axis_1e-16_ohm_m2": 30.3}, "structure": {"cell": {"a": 4.239, "c": 10.352}, "sites": [["Ca", "2g", 0, 0.5, 0.2526], ["Pt", "1a", 0, 0, 0], ["Pt", "1b", 0.5, 0.5, 0], ["Pt", "2g", 0, 0.5, 0.6336], ["Zn", "1c", 0.5, 0.5, 0.5], ["Ge", "1d", 0, 0, 0.5], ["Ge", "2g", 0, 0.5, 0.8677]], "relaxed_in": "r²SCAN", "starting_structure": "a calculated one from the Alexandria database"}, "ground_state": {"method": "r²SCAN", "program": "dft", "energy_above_hull_meV_per_atom": 0, "magnetic_order": "none"}, "notes_on_the_results": {"notes": ["The plasma frequency is 5.04 eV in the ab plane and 3.23 along c, with a root mean square of 4.52. On their own k-mesh, these sums have 0.49 states per eV and atom at the Fermi level.", "The resistivity times λ is 10.7 × 10⁻¹⁶ Ω m² in the ab plane and 30.3 along c, with a harmonic mean of 13.7."]}, "run_times": {"this_property": ["r²SCAN single point with band energies (10 atoms, 256 k-points, bands at 50 k-points): 26 s on 4 vCPUs (AMD EPYC).", "r²SCAN single point with band energies, 6 runs (10 atoms, 256 k-points): from 17 s (bands at 126 k-points) to 33 s (bands at 320 k-points) on 16 vCPUs (AMD EPYC), summing to 2.7 min.", "BoltzTraP2, band interpolation and Boltzmann transport, 4 runs (10 atoms, 8 bands): from 4 s (50 irreducible k-points) to 9 s (720 irreducible k-points) on 4 vCPUs (Intel Xeon), summing to 23 s.", "Together these used 46 vCPU-minutes."]}}